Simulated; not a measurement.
{"formula": "ScIn(BO3)2", "space_group": "R-3", "property": "spin–orbit splittings at the band edges", "method": {"name": "r²SCAN with spin–orbit coupling", "program": "dft", "known_error": "In our tests on 11 semiconductors with no atom heavier than tellurium, r²SCAN's split-off energies were typically 5% under the measured ones (in Carrier and Wei, arXiv:cond-mat/0403409), while its gaps are usually too narrow, and its spin splittings have had only one test against measurement (Sakano et al., arXiv:1205.3005)."}, "notes": ["The bands, and so the gap, were made self-consistent with spin–orbit coupling, with no atom moved.", "The crystal has an inversion, which with time reversal keeps every level twofold, so no band's spins are split.", "Coordinates of k are in the reciprocal axes of the conventional cell.", "The remaining notes are on the crystal's structure and ground state.", "The gap in r²SCAN is typically 20 to 30% too narrow, by our tests."], "values": {"r²SCAN_gap_without_the_coupling_eV": 4.83, "r²SCAN_gap_with_the_coupling_eV": 4.84, "valence_top_at": "zone-boundary point k = (0.5, 0, 0.5)", "conduction_bottom_at": "Γ", "valence_spin_splitting_meV": 0, "valence_spin_splitting_coefficient_α_eV_Å": 0, "conduction_spin_splitting_meV": 0, "conduction_spin_splitting_coefficient_α_eV_Å": 0}, "structure": {"cell": {"a": 4.804, "c": 15.387}, "sites": [["Sc", "3a", 0, 0, 0], ["In", "3b", 0, 0, 0.5], ["B", "6c", 0, 0, 0.2503], ["O", "18f", 0.0084, 0.2907, 0.7493]], "relaxed_in": "r²SCAN", "starting_structure": "a calculated one, made by putting other elements into a structure from the Materials Project or the Crystallography Open Database and relaxing it with the learned potential PET-OMat"}, "ground_state": {"method": "r²SCAN", "program": "dft", "energy_above_hull_meV_per_atom": 0, "magnetic_order": "none"}, "notes_on_the_results": {"notes": ["Without the coupling, neither edge is a threefold level that lies clear of the other bands, so no split-off energy is given."]}, "run_times": {"this_property": ["r²SCAN+SOC single point with band energies (10 atoms, 100 k-points, with a search for the band edges over many further k-points): 6 s on 16 vCPUs (AMD EPYC)."]}}